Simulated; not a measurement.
{"formula": "Lu3CdN", "space_group": "Pm-3m", "property": "relaxed structure and formation energy", "method": {"name": "r²SCAN", "program": "dft", "known_error": "On compounds other than oxides and halides in our tests, it missed measured formation enthalpies by 0.06 eV per atom and volumes by 1.6% on average. Its competing phases and elements may have used any of our builds. Put on one zero, their energies agreed within 0.13 meV per atom in nine of ten, but about one magnetic run in fifty ended in another state."}, "notes": ["A learned potential took the relaxation's first steps, and DFT finished it. No distortion of lower symmetry was looked for, except any that an order of spins or orbitals brings, so the crystal may be unstable against one.", "The hull is built from a list of measured and predicted phases of these elements, in the same method. Most of those were relaxed by a learned potential and then loosely by DFT, which in a few left the potential's cell as it was.", "The formation energy is relative to hcp Lu (ferromagnetic in r²SCAN, unlike the real metal; the moments lower that metal by about 25 meV per Lu atom), hcp Cd and N₂ molecules.", "Our list of phases has no other structure of this formula, so none was compared."], "caution": "Some of these results are doubtful; see the notes after them.", "structure": {"cell": {"a": 4.67}, "sites": [["Lu", "3c", 0, 0.5, 0.5], ["Cd", "1a", 0, 0, 0], ["N", "1b", 0.5, 0.5, 0.5]], "relaxed_in": "r²SCAN", "before_relaxation": {"source": "a calculated one, made by putting other elements into a structure from the Materials Project or the Crystallography Open Database and relaxing it with the learned potential PET-OMat", "space_group": "Pm-3m", "cell": {"a": 4.693}, "sites": [["Lu", "3c", 0, 0.5, 0.5], ["Cd", "1a", 0, 0, 0], ["N", "1b", 0.5, 0.5, 0.5]]}}, "values": {"formation_energy_eV_per_atom": -0.999, "energy_above_hull_meV_per_atom": 0, "cohesive_energy_eV_per_atom": 4.77, "band_gap_eV": 0.0, "states_at_fermi_level_per_eV_per_atom": 0.14, "unenhanced_sommerfeld_coefficient_mJ_per_K2_per_mol_of_atoms": 0.33, "density_g_per_cm3": 10.62, "volume_Å3_per_atom": 20.36, "magnetic_order": "none", "dimensions_of_bonding": 3, "is_polar": false, "nearest_neighbours_Å": {"Lu–N": 2.33, "Lu–Cd": 3.3}, "neighbours": {"Lu": "2 N at 2.33 Å (180° apart), 8 Lu at 3.30 Å and 4 Cd at 3.30 Å", "Cd": "12 Lu at 3.30 Å [cuboctahedron]", "N": "6 Lu at 2.33 Å [NLu₆ octahedron]"}, "lowest_mixture_of_other_formulas": [{"formula": "LuCd", "space_group": "Pm-3m", "share_of_atoms": 0.4, "formation_energy_eV_per_atom": -0.324, "structure_is_from": "the Materials Project"}, {"formula": "LuN", "space_group": "Fm-3m", "share_of_atoms": 0.4, "formation_energy_eV_per_atom": -2.068, "structure_is_from": "the Materials Project"}, {"formula": "Lu", "share_of_atoms": 0.2}], "energy_above_that_mixture_meV_per_atom": -42}, "notes_on_the_results": {"notes": ["The states at the Fermi level are averaged over about 0.1 eV. Its bands overlap so little that this average may be what gives it most of them, so they and the Sommerfeld coefficient are only rough.", "The relaxed crystal is itself among the listed phases, one from Alexandria.", "No lower state came from starting with parallel spins.", "Any gap is under 0.05 eV, as the valence and conduction bands touch or nearly do.", "Its bands, in r²SCAN, touch or overlap only slightly, and that functional can close a real gap."]}, "run_times": {"relaxation_and_ground_state": ["r²SCAN single point, 5 runs (5 atoms): from 14 s (500 k-points, spin-polarised, light settings) to 18 s (5×5×5 k-mesh, spin-polarised) on 4 vCPUs (Intel Xeon), summing to 77 s.", "r²SCAN relaxation (5 atoms, 500 k-points, 4 steps): 18 s on 4 vCPUs (Intel Xeon).", "r²SCAN single point with band energies, 4 runs (5 atoms, 500 k-points): from 6 s (bands at 7 k-points) to 39 s (bands at 288 k-points) on 4 vCPUs (Intel Xeon), summing to 75 s.", "Together these used 11 vCPU-minutes."]}}